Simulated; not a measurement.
{"formula": "CaAu2F8", "space_group": "P4/mcc", "property": "band gap under pressure", "method": {"name": "r²SCAN, from cells of slightly less and more volume with the shape and atoms relaxed, at 0 K", "program": "dft", "known_error": "In our tests of r²SCAN on nine mostly stiff crystals without moments, the gap's dE/d ln V was on average 1.0 eV from the measured one and its dE/dP 7 meV per GPa, though a soft crystal's error per GPa can be many times that."}, "notes": ["The slopes leave out spin–orbit coupling, which can change them.", "The remaining notes are on the crystal's structure and ground state.", "In our tests on compounds of Rh, Ir, Pd, Pt or Au with oxygen or a halogen, the gap in r²SCAN was typically 30 to 50% narrower than HSE06's, which may itself be too wide."], "structure": {"cell": {"a": 5.806, "c": 10.513}, "sites": [["Ca", "2a", 0, 0, 0.25], ["Au", "4e", 0, 0.5, 0], ["F", "16n", 0.1417, 0.3072, 0.1278]], "relaxed_in": "r²SCAN", "starting_structure": "a guess, made by putting other elements into another crystal's structure, and relaxing or resizing it with learned potentials"}, "values": {"gap_slope_with_pressure_meV_per_GPa": -73.7, "gap_slope_with_log_volume_eV": 1.47, "least_direct_gap_slope_with_log_volume_eV": 1.47, "hydrostatic_bulk_modulus_GPa": 19.9}, "ground_state": {"method": "r²SCAN", "program": "dft", "energy_above_hull_meV_per_atom": 0, "band_gap_eV": 2.64, "band_gap_with_spin_orbit_eV": 2.55, "magnetic_order": "none"}, "notes_on_the_results": {"notes": ["With 2% less and more volume (steps of 0.02 in ln V), and the shape and atoms relaxed, the pressure changes by +0.43 and −0.36 GPa, which is a bulk modulus of 19.9 GPa. Each 1% of volume changes a by 0.46% and c by 0.08%.", "The r²SCAN gap changes by −30 meV when squeezed and by +29 meV when stretched, so dE/d ln V is 1.47 eV and dE/dP is −73.7 meV per GPa.", "The gap stays direct, so the least direct gap has nearly the same slope."]}, "run_times": {"this_property": ["r²SCAN relaxation in a fixed cell, 5 runs (22 atoms, 128 k-points): from 11 s (2 steps) to 31 s (4 steps) on 16 vCPUs (AMD EPYC), summing to 87 s.", "r²SCAN single point with band energies, 3 runs (22 atoms, 36 k-points, bands at 46 k-points): 11 s each on 16 vCPUs, summing to 33 s.", "Together these used 32 vCPU-minutes."]}}